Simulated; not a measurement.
{"material": "amorphous Ta₄₀Ti₃₆Si₂₄", "nominal_atomic_percent": {"Si": 24.0, "Ta": 40.0, "Ti": 36.0}, "how_its_cells_were_made": "The learned potential PET-MAD-S 1.6 cooled 6 melts of about 100 atoms (starting temperature 2700 to 3100 K) at 30 to 34 K/ps, with its pressure corrected to DFT's, to 45% of their starting temperature, and then to 300 K in a few ps. VASP, in r²SCAN at one k-point, without spin, then relaxed each glass's atoms and volume at 0 K. So fast a quench leaves more disorder than a real glass has, and the composition may really crystallise or unmix.", "cells": 6, "density": {"method": "The volume that VASP's r²SCAN gave after the learned potential's quench.", "known_error": "Against 31 measured amorphous metals it was 3% high on average, and its root-mean-square error in a change was 9%.", "g_per_cm3": 9.57}, "resistivity": {"method": "Calculated by the Kubo–Greenwood formula, in r²SCAN without spin, by our plane-wave PAW DFT code, at 500 eV on a shifted 3×3×3 mesh. The formula's delta function is broadened to a half-width of 0.1 eV at 1/e of its height. The cells' conductivities are averaged over the axes and then over the cells. The structure is VASP's relaxed one, with no thermal motion, so the temperature enters only by the Fermi function. Spin–orbit coupling, localisation beyond the cell, and a real sample's impurities, voids and surfaces are left out.", "known_error": "It narrowly missed our bar on 93 measured amorphous metals with under 40% of Mn, Fe and Co. It was about 10% low on average, and the root-mean-square error of the logarithm was 26% (32% among films), against 53% for one constant. By a split made afterwards, the 71 that are based on transition metals give 21% against 28%, with 83% of clearly different pairs in the right order, where our bar is 85%. All ten that measure over 300 µΩ cm came out at 0.4 to 0.7 of that. Only one of the 93 held nitrogen, and none was a boride or phosphide of an early transition metal.", "numerical_tests": "In tests on other cells, a 4×4×4 mesh moved seven resistivities by −2 to +7%. In PBEsol, 200 atoms moved three glasses' by about 1%, and raised a better conductor's by 19%. Our own sum on VASP's matrix elements agreed within 3% in three cells, in r²SCAN and PBEsol.", "cautions": ["Some of these results are doubtful; see the notes after them."], "at_300_k_microohm_cm": 202.0, "its_standard_error_over_the_cells": 3.0, "by_cell_microohm_cm": {"1": 214.0, "2": 194.0, "3": 193.0, "4": 205.0, "5": 207.0, "6": 200.0}, "at_other_broadenings_microohm_cm": {"0.05 eV": 216.0, "0.2 eV": 191.0, "0.4 eV": 180.0}, "notes_on_the_results": {"cautions": ["In cells 1, 2, 4, 5 and 6, the program found no broadening at which the conductivity is level at 300 K.", "The ten checked alloys that were calculated at over 200 µΩ cm came out at 0.5 to 1.4 of their measured values, and mostly too low."]}}, "thermal_conductivity": {"method": "The electrons' part is from the same Kubo–Greenwood sums, in r²SCAN without spin, by our plane-wave PAW DFT code. The vibrations' part is by the harmonic theory of Allen and Feldman, in r²SCAN without spin, by our plane-wave PAW DFT code. That relaxed the atoms of cells 1 and 2 again, and found the force constants by perturbation theory, at 500 eV and Γ with the levels smeared by 0.2 eV. They were interpolated to 4×4×4 wavevectors, and the theory's delta function was given a standard deviation of 0.59 to 0.6 meV. The structure is frozen at every temperature. Anharmonicity and the long free paths of sound waves are left out.", "known_error": "It failed our check on 17 totals from laboratories, with a root-mean-square error of the logarithm of 44%, against 42% for a guess from one resistivity for all. Without one paper's three Fe–Sn films, whose values are indirect, those are 27 and 39%. By a split made afterwards, the seven non-magnetic ones, all bulk glasses of Zr or Pd, give 9 and 15%, but are too few to judge by. The electrons' part has the resistivity's error. In five non-magnetic glasses the vibrations' part was 0.4 to 0.8 of what the measured total leaves after the Wiedemann–Franz law. Only room temperature was compared.", "total_at_300_k_w_per_m_k": 4.14, "electrons_part_at_300_k_w_per_m_k": 3.72, "their_lorenz_number_v2_per_k2": 2.51e-08, "vibrations_part_at_300_k_w_per_m_k": 0.42, "total_by_temperature_w_per_m_k": {"100 K": 1.53, "150 K": 2.19, "200 K": 2.84, "250 K": 3.49, "300 K": 4.14, "400 K": 5.44, "500 K": 6.76, "600 K": 8.09}}, "thermopower": {"method": "The same Kubo–Greenwood sums, in r²SCAN without spin, by our plane-wave PAW DFT code.", "known_error": "It isn't converged in the mesh or the broadening, and halving or doubling that flipped its sign in about a third of 270 alloys. In three papers' nine glasses, eight of them based on Ca or Ga, its sign was right, and its root-mean-square error was 4 µV/K, against 6 for guessing zero. It didn't follow their changes with composition.", "at_300_k_microvolt_per_k": -0.9, "its_standard_error_over_the_cells": 0.9, "at_other_broadenings_microvolt_per_k": {"0.05 eV": 4.7, "0.2 eV": -0.2}}, "density_of_states": {"method": "Our sums over the same levels, in r²SCAN without spin, by our plane-wave PAW DFT code, each broadened by exp(−x²/s²) with s = 0.15 eV, and counting both spins.", "known_error": "It wasn't checked against measurements. A measured Sommerfeld coefficient is larger than the bare one, by the electrons' coupling to vibrations and spins.", "at_the_fermi_level_per_ev_and_atom": 0.75, "bare_sommerfeld_coefficient_mj_per_k2_and_mole_of_atoms": 1.8, "by_depth_below_the_fermi_level_per_ev_and_atom": {"0.5 eV": 0.95, "1 eV": 1.05, "1.5 eV": 1.02, "2 eV": 0.87, "2.5 eV": 0.75, "3 eV": 0.63, "3.5 eV": 0.54, "4 eV": 0.45, "4.5 eV": 0.38, "5 eV": 0.34, "5.5 eV": 0.31, "6 eV": 0.18, "6.5 eV": 0.0, "7 eV": 0.0, "7.5 eV": 0.02, "8 eV": 0.12}}, "thermodynamics": {"method": "Our harmonic sums over the modes of cells 1 and 2, in r²SCAN without spin, by our plane-wave PAW DFT code, at constant volume and with no part for electrons or spins.", "known_error": "They weren't checked against measurements. They leave out anharmonicity, expansion, the glass transition and the configurational entropy.", "heat_capacity_j_per_g_k": {"100 K": 0.143, "150 K": 0.188, "200 K": 0.212, "250 K": 0.227, "300 K": 0.235, "400 K": 0.245, "500 K": 0.25, "600 K": 0.253}, "vibrational_entropy_at_300_k_j_per_k_and_mole_of_atoms": 30.8, "zero_point_energy_mev_per_atom": 37.7}, "run_times": ["r²SCAN ground state and Kubo–Greenwood sums in our DFT code, 6 runs (100 atoms): 235 to 309 s each on 16 vCPUs (AMD EPYC).", "r²SCAN relaxation, perturbation theory and Allen–Feldman sums in our DFT code, 2 runs (100 atoms): 660 to 674 s each on 16 vCPUs (AMD EPYC)."]}